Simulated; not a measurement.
{"formula": "La2AuGe", "space_group": "Fm-3m", "property": "a calculation that gave no result", "of": {"calculation": "magnetocrystalline anisotropy", "settings": {"functional": "r2SCAN", "self-consistent": false}}, "method": {"name": "magnetocrystalline anisotropy, for the crystal as relaxed in r²SCAN", "program": "dft"}, "notes": ["The remaining notes are on the crystal's structure and ground state.", "r²SCAN can give a metal moments that are too large, or that the real one lacks, and can choose the wrong order."], "structure": {"cell": {"a": 7.546}, "sites": [["La", "8c", 0.25, 0.25, 0.25], ["Au", "4a", 0, 0, 0], ["Ge", "4b", 0.5, 0.5, 0.5]], "relaxed_in": "r²SCAN", "starting_structure": "a calculated one from the Alexandria database"}, "ground_state": {"method": "r²SCAN", "program": "dft", "energy_above_hull_meV_per_atom": 110, "magnetic_order": "ferromagnetic"}, "notes_on_the_results": {"notes": ["No orbital moments are given, since the spins' response to spin–orbit coupling could not be solved. By its cubic symmetry the crystal has no anisotropy of second order.", "The remaining notes are on the crystal's structure and ground state.", "Another structure of this formula, one from Alexandria in space group P2_1/m, lies 60 meV per atom below the crystal."]}, "run_times": {"this_calculation": ["r²SCAN single point with force-theorem magnetic anisotropy, stopped by an error (4 atoms, 7×7×7 k-mesh, spin-polarised): 11 s on 16 vCPUs (Intel Xeon)."]}}